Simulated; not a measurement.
{"formula": "AuZn6Ga", "space_group": "P-1", "property": "orbital make-up of the electronic states", "method": {"name": "r²SCAN, with Löwdin's projections of the states", "program": "our DFT code", "known_error": "In our tests on 61 crystals, our DFT code and VASP agreed within 0.05 eV on a centre and 1 point on a share nine times in ten, but another choice of orbitals often changes a share by 10 to 60% of itself, and typically moves a centre by 0.1 eV, or by 0.3 for an early metal's d and 0.7 for a metal's p."}, "notes": ["Our DFT code projects the states on free atoms' orbitals, made orthogonal by Löwdin's method, and our own script averages over energy, so counts and shares are approximate.", "A shell's centre is the mean energy of the middle 80% of its filled states, over all its element's atoms, and its marks are the means around their 10% and 90% points. Its count includes its share of the bonds, so a formally empty shell has one too.", "In our tests against measurement (in arXiv:1505.05245 and arXiv:2007.11150), r²SCAN put the d states of Zn and Cd 1.6 to 3.2 eV too high.", "Energies are from the Fermi level, and states are counted down to −12 eV, or −17 for Zn 3d, Ga 4s and Ga 4p. A shell may have gaps between its marks, so its centre is a mean and needn't be a level. Weight in a distant band can pull a mark far out, and the centre too.", "Densities of states are of both spins, and are converged to about 5%, except beside narrow peaks and in dips. Those at the Fermi level are averaged over about 0.1 eV, so beside a steep edge they take in its tail.", "These states are calculated without spin–orbit coupling, which would split Au 5d."], "caution": "Some of these results are doubtful; see the notes after them.", "values": {"filled_shells": {"Au 5d": {"electrons_per_atom": 9.7, "centre_eV": -5.17, "lower_mark_eV": -7.1, "upper_mark_eV": -3.8}, "Zn 3d": {"electrons_per_atom": 10.0, "centre_eV": -7.81, "lower_mark_eV": -8.4, "upper_mark_eV": -7.2}, "Ga 4s": {"electrons_per_atom": 1.6, "centre_eV": -6.76, "lower_mark_eV": -9.9, "upper_mark_eV": -2.1}, "Ga 4p": {"electrons_per_atom": 3.4, "centre_eV": -3.81, "lower_mark_eV": -8.1, "upper_mark_eV": -0.8}}, "states_at_the_fermi_level_per_eV_per_atom": 0.24, "mean_states_per_eV_per_atom_in_ranges_from_the_fermi_level": {"−1.5 to 0 eV": 0.27, "−0.3 to 0 eV": 0.25, "0 to 0.3 eV": 0.24, "0 to 1.5 eV": 0.25}, "shares_at_the_fermi_level_percent": {"Ga 4p": 18, "Ga 4s": 3, "Au 5d": 3, "Zn 3d": 2, "the rest": 74}, "states_at_the_fermi_level_per_eV_per_atom_of_its_element": {"Au 5d": 0.055, "Zn 3d": 0.007, "Ga 4s": 0.058, "Ga 4p": 0.36}}, "structure": {"cell": {"a": 4.504, "b": 5.588, "c": 6.01, "alpha": 110.93, "beta": 105.12, "gamma": 104.08}, "sites": [["Au", "1a", 0, 0, 0], ["Zn", "2i", 0.1377, 0.6708, 0.2493], ["Zn", "2i", 0.2605, 0.2919, 0.5037], ["Zn", "2i", 0.373, 0.8792, 0.7415], ["Ga", "1e", 0.5, 0.5, 0]], "relaxed_in": "r²SCAN", "starting_structure": "a calculated one from the Alexandria database"}, "ground_state": {"method": "r²SCAN", "program": "our DFT code", "energy_above_hull_meV_per_atom": 59, "magnetic_order": "none"}, "notes_on_the_results": {"notes": ["Within 1.5 eV of the Fermi level the density of states, per eV and atom and averaged over about 0.1 eV, is highest (0.31) at the upper end of that range. Within 1.5 eV of the Fermi level it is lowest (0.22) at +0.50 eV.", "The rest of the states lies in shells that aren't named, such as most elements' outer s, or in no orbital, as between the atoms. At the Fermi level it is so large that the named shells are a poor description. Most metals' empty p shells aren't projected on, so their neighbours' counts and shares take in part of that weight."]}, "run_times": {"this_property": ["Our DFT code, r²SCAN single point with density of states (8 atoms, 504 k-points, 2,912-point k-mesh for the density of states): 46 s on 16 vCPUs (AMD EPYC)."]}}